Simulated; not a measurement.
{"step": "Rh(C2H4)2(acac)* → Rh(C2H4)(acac)* + C2H4*", "covered_by": "CH3*, 10 in the cell, or 5.6 a nm²", "abbreviations": {"acac": "acetylacetonate, C5H7O2"}, "face": "Rh(211)", "about": "Part of a network of reactions for the thermal atomic layer deposition of Rh on itself. The slab was cut from the crystal at rev-vdW-DF2's lattice (a = 3.811 Å), and is 8.4 Å thick, with its lowest 50% of atoms held. It has (111) terraces three atoms wide, between (100) steps. In rev-vdW-DF2's tests of this slab with Cl, CO and an adatom, a finer k-mesh than the energies' moved an energy of adsorption by up to 0.02 eV (1.3%), a wider cell (where the site was the same) by 0.006 eV (0.4%), and more held layers by 0.03 eV (1.7%), where the percentages are of those energies' mean size. The clean slab has no moment in rev-vdW-DF2, but r²SCAN+rVV10 has a magnetic state that is 2 meV an atom lower, which isn't used.", "method": "Plane-wave PAW DFT in our DFT code. rev-vdW-DF2 made the structures and vibrations, from starts that learned potentials proposed, and r²SCAN+rVV10, optB88-vdW and RPBE are single points on those structures. optB88-vdW is close kin to rev-vdW-DF2, so their agreement shows little. RPBE has no dispersion, so it binds large fragments too weakly, to the slab and to each other. A star marks what is adsorbed. Energies are electronic, with no zero-point energy unless they say so. PET-MAD ran with D3 dispersion. The slab is Rh120, with its lowest 60 atoms held, in a cell of 1.78 nm² by 25 Å, with a dipole correction. Its k-mesh is 2×2 shifted for structures and 2×2 shifted for energies, which are extrapolated from a Gaussian smearing of 0.2 eV. Each energy had a search for lower electronic states. rev-vdW-DF2's also tested for a magnet, and the other methods have spin only where it found one. In a bond or a structure the slab's atoms are marked (s) and the layer's (l), and z is from the slab's highest atom under the layer alone. Atoms count as bonded within 1.22 times the sum of their covalent radii plus 0.1 Å, and hollows of different stacking aren't told apart. Wavenumbers are with the slab held still, so by the reduced mass the stretch of a bond to one of its atoms is too low, by up to about half where that atom is much the lighter. The layer is held still too, so the stretch of a heavy atom's bond to one of its light atoms can be several times too low. The layer's copies are spectators, and whatever the equation names is added to them. Every structure has that same count, which stay whole on the slab but are arranged anew, and its energy is taken against the layer alone, as its own search arranged it, which needn't be the lowest way. What is added can squeeze the spectators into the rest of a small cell, which can cost more than on a wide face at this coverage. Only a metal atom that is added, bare or in a complex, may bond to spectators, and not if one of its ligands is their like. Any other bond to one counts as another species, and so as another step. Whether such a layer would form, or last at a process's temperature, isn't tested here. Each reactant and product is at its lowest found, in a cell of its own with the whole layer. But Rh(C2H4)2(acac)* was sought by landing the free molecule, so a lower form may lie behind a barrier. A path may pass through such a form, and the values still count from the given one.", "the_layer_alone_in_rev-vdW-DF2": {"copies_by_their_bonds": {"C to 1 Rh": 6, "C to 2 Rh; H to 1 Rh": 4}}, "search": "The learned potential PET-MAD began 32 scans, tried tops in 96 further arrangements of the spectators, and refined the lowest. DFT tried 3 of its lowest paths, and a lower one may exist. Moves between sites, of the spectators too, are taken to be faster than the step.", "known_errors": ["Against 15 barriers of small molecules on Ru, Rh, Ir and NiAl, derived from measurements (three are those of functionals that match molecular beams, one of them RPBE), the mean absolute error was 0.41 eV (46% of the mean size) in rev-vdW-DF2, 0.50 (55%) in r²SCAN+rVV10, 0.35 (39%) in optB88-vdW and 0.16 (18%) in RPBE. On average rev-vdW-DF2 put the 7 from the gas 0.56 eV (77%) too low, the 5 splittings on the surface 0.29 eV (31%) too low and the 3 recombinations 0.28 eV (22%) too high. In rev-vdW-DF2, 29 differences between them of over 0.2 eV (0.87 on average) were 58% off, and 86% had the right sign. So rev-vdW-DF2 missed our pass mark (0.2 eV and 25%, with differences under 50% off and 85% right in sign). RPBE met it. Trends between faces are barely tested. No measured case had a halogen, a precursor or a large ligand, or was on Mo or a silicide.", "In all 26 whole reactions that were checked against tabulated enthalpies (of metal halides, carbonyls and RuO₄), all four methods put the way from the gaseous precursor to the film too far uphill, by a mean 1.6 to 1.9 eV a molecule (47% to 57% of the mean size). Their spread doesn't show this error, and how it's shared among the steps is unknown.", "That check is of clean faces. Among spectators only two values were checked, water's binding among O on Ru and CO's barrier to burning among O on Rh (with 0.44 of a layer, against the measured 0.5), and the mean absolute error was 0.18 eV (20% of the mean size) in rev-vdW-DF2, 0.33 (37%) in r²SCAN+rVV10, 0.18 (21%) in optB88-vdW and 0.27 (30%) in RPBE. These are too few for a pass.", "A lower arrangement may exist. A fragment that is no step's reactant has seldom had such a start.", "Of 161 random states and tops on covered faces, a search twice as long from another seed found one lower by over 0.1 eV for 29 (18%), by 1.12 eV at most, and only a higher one for 25. It found one for 1 of the 2 that had none.", "In 14 random cases with no spin in the narrower cells, VASP's r²SCAN+rVV10 gave the saddles' heights over their two ends within 0.008 eV of this program's on average (1.0% of their mean size), and 0.04 eV at worst."], "outcome": "The top is a saddle that was converged on DFT's forces, with a negative curvature along its mode. DFT relaxations from its two sides gave the structures before and after it. Those could stop at 0.05 eV/Å, so either may be a shelf and no true minimum. It's the highest point of a path of several stages, not all of which DFT followed.", "top_above_the_reactants_eV": {"covered": {"rev-vdW-DF2": 0.33, "r²SCAN+rVV10": 0.36, "optB88-vdW": 0.31, "RPBE": 0.45, "range": "0.14 eV, 39% of their mean size (0.05 eV without RPBE)"}, "clean": {"r²SCAN+rVV10": 0.37, "optB88-vdW": 0.3, "RPBE": 0.38}}, "top_above_the_free_molecule_eV": {"covered": {"rev-vdW-DF2": -0.61, "r²SCAN+rVV10": -1.21, "optB88-vdW": -0.75, "RPBE": 3.29, "range": "4.50 eV, 307% of their mean size (0.60 eV without RPBE)", "signs": "differ, but only by RPBE's"}, "clean": {"r²SCAN+rVV10": -3.01, "optB88-vdW": -2.46, "RPBE": 0.35}}, "rise_of_the_top_from_the_clean_face_eV": {"r²SCAN+rVV10": 1.8, "optB88-vdW": 1.71, "RPBE": 2.95, "signs": "agree"}, "entrance": "PET-MAD pressed the molecule through the layer onto the slab and lifted it off in several ways, and DFT relaxed only the highest point of the lowest one or two, with the height of its centre held and springs that keep its bonds from stretching far, which can raise it. A point whose layer then moved by over 0.8 Å is passed over, so the easiest way in may be lower. It lay 4.4 Å from the slab, and at -0.47 eV against the free molecule in rev-vdW-DF2. So no clear barrier over the gas was seen, but the potential may hide one further in. The layer moved by up to 0.5 Å in that relaxation, so a point further in may lie higher.", "rates": {"about": "By transition-state theory, at kT/h over the highest in free energy of the top and the two sides, with no tunnelling, diffusion or count of equivalent paths. Where two fragments meet, a constant is per site, and is to be multiplied by both coverages. The adsorbate's atoms vibrate harmonically on a rigid slab, with imaginary modes and those under 50 cm⁻¹ raised to that, which understates the entropy of what is loosely bound. They leave out the layer's own vibrations and the entropy of its arrangements. The products apart have no energy here, so no rise to them is counted.", "°C": [200, 300, 400], "forward": {"rev-vdW-DF2_zero_point_change_to_the_top_eV": -0.04, "rev-vdW-DF2_prefactor_over_the_top_at_300_°C_per_s": "6.1e+12", "log10_rate_constant_per_s": {"rev-vdW-DF2": [9.7, 10.3, 10.7], "r²SCAN+rVV10": [9.4, 10.0, 10.5], "optB88-vdW": [9.8, 10.4, 10.8], "RPBE": [8.4, 9.2, 9.8], "range": [1.4, 1.2, 1.0], "range_without_RPBE": [0.4, 0.4, 0.3]}}, "from_the_gas": {"about": "Of an ideal gas that is trapped at every collision, and then either leaves or takes this step, on 15 sites a nm². It assumes a free way to where the path begins, which may be a ready hole in the layer, so the real chance may be orders of magnitude lower.", "collisions_per_site_and_s_at_10_Pa": [5000.0, 4600.0, 4200.0], "log10_chance_per_collision_if_the_way_in_is_free": {"rev-vdW-DF2": [-1.0, -2.1, -2.8], "r²SCAN+rVV10": [0.0, 0.0, 0.0], "optB88-vdW": [-0.1, -0.9, -1.8], "RPBE": [-42.6, -36.4, -32.0], "range": [42.6, 36.4, 32.0], "range_without_RPBE": [1.0, 2.1, 2.8]}}}, "in_rev-vdW-DF2": {"apart": {"Rh(C2H4)2(acac)*": "Rh to 2 Rh; O to 1 Rh (×2); C to 1 Rh (×2)"}, "along_the_path": {"before": {"eV_against_the_top_on_the_structures_mesh": -0.25, "parting_Rh1–C11_Å": 2.09, "bonded": "Rh to 3 Rh; C to 1 Rh (×3); O to 1 Rh (×2)"}, "top": {"eV_against_the_top_on_the_structures_mesh": 0.0, "parting_Rh1–C11_Å": 2.65, "bonded": "Rh to 3 Rh; C to 1 Rh (×4); O to 1 Rh"}, "after": {"eV_against_the_top_on_the_structures_mesh": -0.01, "parting_Rh1–C11_Å": 2.88, "bonded": "Rh to 4 Rh; C to 1 Rh (×4); O to 1 Rh"}}, "at_the_top": {"bonds_to_the_slab_Å": {"Rh1–Rh(s)": [2.55, 2.59, 2.84], "C8–Rh(s)": [2.2], "C11–Rh(s)": [2.15], "C20–Rh(s)": [2.19], "C22–Rh(s)": [2.3], "O27–Rh(s)": [2.09]}, "own_bonds_Å": {"Rh1–C2": 2.16, "Rh1–C5": 2.1, "C2–C5": 1.41, "C8–C11": 1.42, "C14–C18": 1.5, "Rh1–O19": 2.07, "C18–O19": 1.27, "C18–C20": 1.44, "C20–C22": 1.44, "C22–C23": 1.51, "Rh1–O27": 2.25, "C22–O27": 1.34}, "bader_charge_e": -0.26, "bader_charges_e": {"Rh1": 0.55, "C2": -0.11, "C5": -0.09, "C8": -0.14, "C11": -0.13, "C14": -0.0, "C18": 0.78, "O19": -1.07, "C20": -0.1, "C22": 0.57, "C23": 0.04, "O27": -1.03}, "work_function_eV": {"the_layer_alone": 4.57, "with_it": 4.27}, "wavenumbers_cm-1": "22i 63 85 87 95 124 131 139 156 165 173 180 187 210 219 224 249 259 271 315 323 381 385 399 403 487 494 553 578 610 647 699 770 793 811 835 867 885 894 897 925 952 953 980 990 995 1007 1148 1169 1172 1188 1193 1194 1278 1332 1345 1384 1386 1408 1411 1414 1423 1429 1435 1465 1473 2889 2922 2954 2996 3002 3008 3013 3014 3046 3058 3062 3065 3086 3107 3112", "to_the_nearest_spectators_Å": ["H13–H(l) 1.97", "H26–H(l) 2.09", "H13–H(l) 2.11"], "structure_Å": "Rh1 0.00 0.00 1.67; C2 -0.85 -1.05 3.35; H3 -0.11 -1.69 3.86; H4 -1.36 -0.33 4.00; C5 -1.43 -1.46 2.13; H6 -1.18 -2.44 1.71; H7 -2.40 -1.08 1.82; C8 2.32 -2.60 2.08; H9 1.49 -3.18 2.50; H10 3.29 -3.08 2.11; C11 2.30 -1.19 2.25; H12 1.61 -0.75 2.98; H13 3.23 -0.62 2.19; C14 -2.49 3.47 2.58; H15 -2.26 4.45 3.00; H16 -3.07 3.62 1.65; H17 -3.12 2.89 3.27; C18 -1.25 2.68 2.25; O19 -1.42 1.43 2.13; C20 -0.01 3.40 2.14; H21 -0.08 4.41 2.55; C22 1.32 2.85 2.19; C23 2.33 3.52 3.09; H24 2.15 3.16 4.12; H25 2.23 4.61 3.09; H26 3.35 3.24 2.81; O27 1.59 1.55 2.00; Rh(s) -0.49 -0.72 -0.76; Rh(s) 1.84 -1.58 0.19; Rh(s) 1.50 1.14 -0.05; Rh(s) 0.80 3.68 0.12; H(l) 4.83 -1.33 1.27; H(l) 4.53 3.89 1.21; H(l) 4.27 1.03 1.39"}}, "notes": ["Rh(C2H4)2(acac)* is bound differently on the clean face (Rh to 2 Rh; C to 1 Rh (×3); H to 1 Rh; O to 1 Rh (×2)), so the two faces' values are of unlike states.", "In RPBE the reactant lies above the free molecule at this structure, so barriers and rates from that state mean little there."], "run_times": ["a search for a fragment's layers with the learned potential PET-MAD (240 atoms): 11,881 s on 16 vCPUs (Intel Xeon).", "anneals by molecular dynamics, and relaxations with a learned potential, and not DFT (160 atoms): 40 s on one shared H100.", "relaxations with a learned potential, and not DFT (160 atoms): 2 s on one shared H100.", "rev-vdW-DF2 relaxation of a slab in our DFT code, 4 runs (160 atoms): 486 to 2,025 s each on 16 vCPUs (AMD EPYC, Intel Xeon).", "rev-vdW-DF2 single point on a slab in our DFT code, with a search for lower electronic states, 3 runs (160 to 187 atoms): 247 to 1,033 s each on 16 vCPUs (Intel Xeon).", "a search for a fragment's poses with the learned potential PET-MAD (147 atoms): 2,095 s on 16 vCPUs (AMD EPYC).", "a search for a step's saddles with the learned potential PET-MAD, 2 runs (147 to 187 atoms): 4,676 to 5,201 s each on 16 vCPUs (Intel Xeon).", "a search for a fragment's poses among spectators with the learned potential PET-MAD (187 atoms): 4,389 s on 16 vCPUs (Intel Xeon).", "rev-vdW-DF2 search for a saddle and its ends in our DFT code, with the learned potential PET-MAD choosing the steps (187 atoms): 4,836 s on 16 vCPUs (AMD EPYC).", "r²SCAN+rVV10 single point on a slab in our DFT code, with a search for lower electronic states, 2 runs (160 to 187 atoms): 399 to 730 s each on 16 vCPUs (Intel Xeon).", "optB88-vdW single point on a slab in our DFT code, with a search for lower electronic states, 2 runs (160 to 187 atoms): 110 to 191 s each on 16 vCPUs (Intel Xeon).", "RPBE single point on a slab in our DFT code, with a search for lower electronic states, 2 runs (160 to 187 atoms): 114 to 170 s each on 16 vCPUs (Intel Xeon).", "rev-vdW-DF2 force constants of an adsorbate by finite differences in our DFT code, 5 runs (187 atoms): 1,715 to 2,754 s each on 16 vCPUs (AMD EPYC, Intel Xeon)."]}